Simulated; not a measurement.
{"formula": "Y6NiAs2", "space_group": "P-62m", "property": "Bader charges", "method": {"name": "r²SCAN, with Bader's analysis of the density", "program": "our DFT code", "known_error": "In our tests on over 100 crystals, our DFT code's and VASP's mean charges of an element differed by 0.01 e in the median, and by about 0.3 e at most, in perchlorates, where our DFT code's match a calculation with all the electrons."}, "notes": ["Sites are numbered by element in the order of the structure's list, and are given only where an element's atoms differ by 0.05 e or more.", "A Bader charge is not an oxidation state: in a salt it's usually smaller, and in an alloy it also counts how the atoms share the space.", "Our own script averages the atoms' charges, and gives any maximum of the density on a bond between two like atoms of a non-metal or metalloid to those atoms.", "Electrons between the atoms, as in an electride, count as an atom's unless the density has a maximum there.", "The remaining notes are on the crystal's structure and ground state.", "r²SCAN can give a metal moments that are too large, or that the real one lacks, and can choose the wrong order."], "values": {"mean_charges_e": {"Y": 1.2, "Ni": -2.86, "As": -2.16}, "charges_of_unlike_sites_e": {"Y1": 1.25, "Y2": 1.15}, "mean_basin_volumes_Å3": {"Y": 19.9, "Ni": 33.3, "As": 34.9}}, "structure": {"cell": {"a": 7.988, "c": 4.028}, "sites": [["Y", "3f", 0.4123, 0, 0], ["Y", "3g", 0.7552, 0, 0.5], ["Ni", "1a", 0, 0, 0], ["As", "2d", "1/3", "2/3", 0.5]], "relaxed_in": "r²SCAN", "starting_structure": "a calculated one from the Alexandria database"}, "ground_state": {"method": "r²SCAN", "program": "our DFT code", "energy_above_hull_meV_per_atom": 88, "magnetic_order": "ferromagnetic"}, "run_times": {"this_property": ["Our DFT code, r²SCAN single point with Bader charges (9 atoms, 588 k-points, spin-polarised): 42 s on 16 vCPUs (AMD EPYC)."]}}